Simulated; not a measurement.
{"material": "VGe₂ on α-Ga₂O₃(0001)", "family": "contacts to zinc oxide and gallium oxide", "design": {"semiconductor": "alpha-Ga2O3", "face": "(0001)", "contact": "VGe2"}, "name": "VGe₂ on α-Ga₂O₃(0001)", "semiconductor": "alpha-Ga2O3", "semiconductor_face": "(0001)", "contact": "VGe2", "contact_structure": "CrSi₂ type", "contact_space_group": "P6_222", "spin": "none, so any magnetic order is left out", "terminating_element": null, "segregated_element": null, "method": "Periodic cells of alternating semiconductor and contact, each with two interfaces and its own orientation of the contact, which takes the strain. The learned potential PET-MAD chose each cell's endings and arrangement. Our DFT code then relaxed all but the semiconductor's middle in r²SCAN (PAW, 480 eV). A barrier joins r²SCAN's Fermi level to the bulk's HSE06 band edges through the electrostatic potential in that middle, with spin–orbit coupling in the valence edge. It and the interface energy are means of the cell's two interfaces. The interface energy is against the bulk semiconductor and the strained contact, whose strain energy is the learned potential's, at the chemical potentials given, which are in the middle of any range that is left free, and against the pure element for any added atoms. That with no reservoir has each cell at the potentials that favour it least, of those that the two crystals allow. A relaxation has settled once its forces are under 0.12 eV/Å and the next step promises under 0.03 eV, or once they are under 0.35 eV/Å and two steps have gained under 0.03 eV.", "check_against_measurements": {"summary": "This method failed its comparison with measurements on such contacts. Against published electron barriers of 28 contacts on ZnO and β-Ga₂O₃, it was 0.57 eV off (root mean square), and 0.28 eV too low on average. The difference between two contacts was 0.75 eV off, which is worse than the 0.25 eV of predicting none, as it makes barriers vary with the metal far more than measured ones do. Compounds and interface energies are unchecked. That comparison came before the search was made to favour stoichiometric faces, and a rerun of most of its cases was still worse than predicting none. The calculated gaps of ZnO and β-Ga₂O₃ are only 2.50 and 4.19 eV, against a measured 3.35 (as quoted in Allen's thesis, University of Canterbury, 2008) and 4.88 (as quoted by Mock et al., Physical Review B 96, 245205, 2017), so hole barriers are probably too low. So these values are this method's, and aren't known to be a real contact's.", "properties": {}}, "notes": ["with one cell, the barrier is that of the arrangement found, and another search could give a different one", "every interface is clean and at 0 K; the search lets the outer 3 to 4 Å of each crystal mix, which for a reactive metal can take up most or all of the contact, as that may be only 11 Å thick", "the search is short and can miss the lowest arrangement, and the barriers have no image lowering or band bending", "the k-mesh is shifted to leave out the zone's centre, so states at a band's very edge aren't sampled; a negative barrier means that the Fermi level lies in the band, and its size is rough", "VASP supplied the band edges' small steps from the k-mesh to the true extrema, and the spin–orbit shift", "in choosing the cells, any more or less O than a stoichiometric face has was priced at whichever end of the semiconductor's range of chemical potentials favours it least"], "electron_barrier_eV": 0.69, "hole_barrier_eV": 3.93, "hse06_band_gap_eV": 4.62, "interface_energy_J_per_m2": 0.97, "interface_energy_with_no_reservoir_J_per_m2": 1.11, "values_are": "means over the cells", "cells_without_a_result": 0, "barrier_standard_error_eV": 0.27, "barrier_standard_error_is": "from the 0.27 eV by which such a contact's cells usually scatter", "chemical_potentials_against_the_elements_eV": {"Ga": -2.59, "O": -1.72, "V": -0.19, "Ge": -0.1}, "cells": [{"contact_face": "(0001)", "contact_strains_percent": [4.3, 4.3], "area_angstrom2": 43.0, "formula": "Ga40Ge36O60V22", "electron_barrier_eV": 0.69, "hole_barrier_eV": 3.93, "interface_energy_J_per_m2": 0.97, "rough_electron_barriers_at_the_semiconductors_upper_and_lower_faces_from_the_field_in_its_middle_eV": [0.6, 0.78], "k_mesh": [6, 4, 1], "largest_force_eV_per_angstrom": 0.046, "relaxation_settled": true, "thickest_mixed_layer_angstrom": 0.0, "contact_atoms": 58, "contact_atoms_over_3.6_angstrom_from_the_semiconductors": 42, "structure_from_the_learned_potential": {"lattice_angstrom": [[4.984, 0.0, 0.0], [0.0, 8.633, 0.0], [-1.139, -2.849, 43.715]], "species": ["Ge", "Ge", "Ge", "Ge", "V", "V", "V", "V", "Ge", "Ge", "Ge", "Ge", "V", "V", "Ga", "Ga", "O", "O", "O", "O", "O", "O", "Ga", "Ga", "Ga", "Ga", "O", "O", "O", "O", "O", "O", "Ga", "Ga", "Ga", "Ga", "O", "O", "O", "O", "O", "O", "Ga", "Ga", "Ga", "Ga", "O", "O", "O", "O", "O", "O", "Ga", "Ga", "Ga", "Ga", "O", "O", "O", "O", "O", "O", "Ga", "Ga", "Ga", "Ga", "O", "O", "O", "O", "O", "O", "Ga", "Ga", "Ga", "Ga", "O", "O", "O", "O", "O", "O", "Ga", "Ga", "Ga", "Ga", "O", "O", "O", "O", "O", "O", "Ga", "Ga", "Ga", "Ga", "O", "O", "O", "O", "O", "O", "Ga", "Ga", "Ga", "Ga", "O", "O", "O", "O", "O", "O", "Ga", "Ga", "V", "V", "Ge", "Ge", "Ge", "Ge", "V", "V", "Ge", "Ge", "Ge", "Ge", "V", "V", "Ge", "Ge", "Ge", "Ge", "V", "V", "Ge", "Ge", "Ge", "Ge", "V", "V", "Ge", "Ge", "V", "V", "Ge", "Ge", "Ge", "Ge", "Ge", "Ge", "V", "V", "Ge", "Ge", "Ge", "Ge", "V", "V"], "cartesian_positions_angstrom": [[0.565, 4.714, -16.573], [3.057, 0.398, -16.573], [3.122, 6.205, -16.557], [0.63, 1.888, -16.557], [0.527, 7.587, -16.604], [3.019, 3.271, -16.604], [1.866, 5.491, -14.518], [4.358, 1.174, -14.518], [4.207, 4.014, -14.459], [1.714, 8.331, -14.459], [4.448, 6.744, -14.284], [1.956, 2.428, -14.283], [2.413, 6.875, -12.626], [4.903, 2.558, -12.626], [2.343, 4.282, -12.145], [4.836, 8.598, -12.145], [3.372, 2.816, -11.376], [0.881, 7.132, -11.376], [3.169, 8.432, -11.227], [0.676, 4.115, -11.227], [0.744, 1.49, -11.21], [3.235, 5.807, -11.209], [-0.007, 5.713, -10.386], [2.486, 1.397, -10.386], [2.513, 7.192, -9.756], [0.021, 2.875, -9.756], [4.005, 1.427, -9.029], [1.512, 5.743, -9.029], [4.25, 7.053, -9.001], [1.758, 2.736, -9.001], [4.215, 4.428, -8.996], [1.722, 0.112, -8.996], [2.491, 4.312, -8.135], [4.983, 8.629, -8.135], [4.98, 5.757, -7.536], [2.488, 1.44, -7.536], [3.47, 8.626, -6.765], [0.978, 4.309, -6.766], [3.238, 5.63, -6.76], [0.746, 1.314, -6.761], [3.256, 3.005, -6.753], [0.763, 7.321, -6.753], [-0.001, 2.877, -5.893], [2.492, 7.194, -5.893], [4.984, -0.001, -5.297], [2.492, 4.316, -5.297], [1.74, 8.508, -4.51], [4.223, 1.567, -4.507], [1.514, 2.873, -4.509], [4.232, 4.192, -4.509], [1.731, 5.884, -4.507], [4.007, 7.19, -4.509], [2.492, 1.439, -3.657], [0.0, 5.755, -3.657], [0.0, 2.878, -3.064], [2.492, 7.194, -3.064], [0.757, 4.445, -2.24], [3.249, 2.75, -2.24], [0.979, 1.439, -2.24], [3.249, 0.128, -2.24], [0.757, 7.066, -2.24], [3.471, 5.755, -2.24], [2.492, 4.316, -1.417], [0.0, 0.0, -1.417], [2.492, 1.439, -0.823], [0.0, 5.755, -0.823], [4.228, 1.311, 0.0], [1.736, 3.006, 0.0], [4.005, 4.316, 0.0], [1.736, 5.627, 0.0], [4.228, 7.322, 0.0], [1.513, 8.633, 0.0], [0.0, 2.878, 0.823], [2.492, 7.194, 0.823], [2.492, 4.316, 1.417], [4.984, 8.633, 1.417], [3.249, 5.884, 2.24], [0.757, 4.188, 2.24], [3.471, 2.878, 2.24], [0.757, 1.567, 2.24], [3.249, 8.505, 2.24], [0.979, 7.194, 2.24], [0.0, 5.755, 3.064], [2.492, 1.439, 3.064], [0.0, 2.878, 3.657], [2.492, 7.194, 3.657], [1.731, 2.748, 4.519], [4.231, 4.44, 4.509], [1.513, 5.764, 4.515], [4.223, 7.064, 4.519], [1.738, 0.124, 4.508], [4.005, 1.448, 4.515], [2.493, 4.32, 5.298], [4.985, 8.636, 5.298], [-0.003, 5.756, 5.898], [2.489, 1.439, 5.898], [3.453, 8.636, 6.75], [0.96, 4.319, 6.75], [3.249, 5.603, 6.754], [0.756, 1.287, 6.753], [0.75, 7.32, 6.782], [3.242, 3.003, 6.782], [0.01, 2.859, 7.519], [2.502, 7.175, 7.519], [4.947, 8.62, 8.146], [2.454, 4.303, 8.146], [4.16, 1.541, 8.965], [1.668, 5.858, 8.965], [3.91, 7.227, 8.982], [1.418, 2.91, 8.982], [4.131, 4.244, 9.121], [1.639, 8.561, 9.121], [4.891, 5.873, 9.914], [2.399, 1.556, 9.914], [4.679, 2.807, 10.377], [2.187, 7.123, 10.377], [0.626, 0.987, 12.056], [3.118, 5.303, 12.056], [0.636, 4.118, 12.217], [3.129, 8.435, 12.217], [3.243, 2.59, 12.291], [0.751, 6.906, 12.291], [1.903, 3.281, 14.343], [4.395, 7.597, 14.343], [4.494, 1.883, 14.342], [2.002, 6.199, 14.342], [4.372, 4.769, 14.369], [1.879, 0.452, 14.369], [0.698, 8.318, 16.484], [3.191, 4.001, 16.484], [3.147, 1.179, 16.465], [0.655, 5.496, 16.465], [0.676, 2.598, 16.505], [3.168, 6.915, 16.505], [0.699, 1.168, 18.614], [3.191, 5.485, 18.614], [3.143, 8.351, 18.613], [0.651, 4.034, 18.613], [0.677, 6.912, 18.621], [3.17, 2.595, 18.621], [1.922, 3.286, 20.744], [4.414, 7.603, 20.744], [1.919, 0.44, 20.749], [4.411, 4.756, 20.749], [1.922, 6.219, 20.75], [4.414, 1.902, 20.75], [0.7, 8.333, 22.877], [3.192, 4.016, 22.877], [3.144, 1.161, 22.885], [0.652, 5.477, 22.885], [0.677, 2.601, 22.872], [3.169, 6.918, 22.872], [0.707, 1.189, 24.997], [3.199, 5.506, 24.997], [3.142, 8.323, 25.02], [0.649, 4.006, 25.02], [0.671, 6.916, 25.005], [3.164, 2.599, 25.005]]}, "structure_relaxed_in_r2scan": {"lattice_angstrom": [[4.984, 0.0, 0.0], [0.0, 8.633, 0.0], [-1.079, -2.864, 43.795]], "species": ["Ge", "Ge", "Ge", "Ge", "V", "V", "V", "V", "Ge", "Ge", "Ge", "Ge", "V", "V", "Ga", "Ga", "O", "O", "O", "O", "O", "O", "Ga", "Ga", "Ga", "Ga", "O", "O", "O", "O", "O", "O", "Ga", "Ga", "Ga", "Ga", "O", "O", "O", "O", "O", "O", "Ga", "Ga", "Ga", "Ga", "O", "O", "O", "O", "O", "O", "Ga", "Ga", "Ga", "Ga", "O", "O", "O", "O", "O", "O", "Ga", "Ga", "Ga", "Ga", "O", "O", "O", "O", "O", "O", "Ga", "Ga", "Ga", "Ga", "O", "O", "O", "O", "O", "O", "Ga", "Ga", "Ga", "Ga", "O", "O", "O", "O", "O", "O", "Ga", "Ga", "Ga", "Ga", "O", "O", "O", "O", "O", "O", "Ga", "Ga", "Ga", "Ga", "O", "O", "O", "O", "O", "O", "Ga", "Ga", "V", "V", "Ge", "Ge", "Ge", "Ge", "V", "V", "Ge", "Ge", "Ge", "Ge", "V", "V", "Ge", "Ge", "Ge", "Ge", "V", "V", "Ge", "Ge", "Ge", "Ge", "V", "V", "Ge", "Ge", "V", "V", "Ge", "Ge", "Ge", "Ge", "Ge", "Ge", "V", "V", "Ge", "Ge", "Ge", "Ge", "V", "V"], "cartesian_positions_angstrom": [[0.504, 4.724, -16.562], [2.996, 0.408, -16.562], [3.022, 6.23, -16.527], [0.53, 1.914, -16.527], [0.441, 7.632, -16.59], [2.933, 3.315, -16.59], [1.81, 5.445, -14.466], [4.302, 1.128, -14.466], [4.121, 4.022, -14.401], [1.629, 8.339, -14.401], [4.45, 6.75, -14.278], [1.957, 2.433, -14.278], [2.44, 6.83, -12.651], [4.932, 2.513, -12.651], [2.376, 4.255, -12.099], [4.869, 8.571, -12.099], [3.424, 2.819, -11.285], [0.932, 7.136, -11.285], [3.201, 8.449, -11.165], [0.709, 4.133, -11.165], [0.761, 1.498, -11.164], [3.253, 5.814, -11.164], [0.009, 5.714, -10.366], [2.501, 1.398, -10.366], [2.512, 7.193, -9.785], [0.02, 2.876, -9.785], [4.016, 1.438, -8.973], [1.523, 5.754, -8.973], [4.244, 7.052, -8.953], [1.752, 2.734, -8.953], [4.226, 4.423, -8.946], [1.735, 0.107, -8.946], [2.494, 4.311, -8.137], [4.986, 8.627, -8.137], [4.984, 5.756, -7.537], [2.492, 1.439, -7.537], [3.474, 8.634, -6.72], [0.981, 4.317, -6.72], [3.248, 5.625, -6.717], [0.756, 1.309, -6.717], [3.252, 3.001, -6.711], [0.76, 7.317, -6.711], [0.003, 2.877, -5.894], [2.495, 7.194, -5.895], [4.987, -0.001, -5.303], [2.494, 4.315, -5.303], [1.737, 8.506, -4.478], [4.228, 1.564, -4.477], [1.514, 2.879, -4.477], [4.229, 4.189, -4.478], [1.736, 5.88, -4.477], [4.007, 7.195, -4.477], [2.492, 1.439, -3.657], [0.0, 5.755, -3.657], [0.0, 2.878, -3.064], [2.492, 7.194, -3.064], [0.757, 4.445, -2.24], [3.249, 2.75, -2.24], [0.979, 1.439, -2.24], [3.249, 0.128, -2.24], [0.757, 7.066, -2.24], [3.471, 5.755, -2.24], [2.492, 4.316, -1.417], [0.0, 0.0, -1.417], [2.492, 1.439, -0.823], [0.0, 5.755, -0.823], [4.228, 1.311, 0.0], [1.736, 3.006, 0.0], [4.005, 4.316, 0.0], [1.736, 5.627, 0.0], [4.228, 7.322, 0.0], [1.513, 8.633, 0.0], [0.0, 2.878, 0.823], [2.492, 7.194, 0.823], [2.492, 4.316, 1.417], [4.984, 8.633, 1.417], [3.249, 5.884, 2.24], [0.757, 4.188, 2.24], [3.471, 2.878, 2.24], [0.757, 1.567, 2.24], [3.249, 8.505, 2.24], [0.979, 7.194, 2.24], [0.0, 5.755, 3.064], [2.492, 1.439, 3.064], [0.0, 2.878, 3.657], [2.492, 7.194, 3.657], [1.738, 2.748, 4.485], [4.226, 4.442, 4.474], [1.513, 5.758, 4.483], [4.23, 7.065, 4.485], [1.734, 0.125, 4.474], [4.005, 1.441, 4.483], [2.494, 4.318, 5.298], [4.986, 8.634, 5.298], [-0.0, 5.752, 5.899], [2.492, 1.435, 5.899], [3.456, 8.621, 6.706], [0.964, 4.304, 6.706], [3.248, 5.604, 6.716], [0.756, 1.288, 6.716], [0.763, 7.315, 6.741], [3.255, 2.999, 6.741], [0.014, 2.856, 7.542], [2.506, 7.172, 7.542], [4.953, 8.609, 8.133], [2.461, 4.292, 8.133], [4.172, 1.528, 8.932], [1.68, 5.845, 8.932], [3.932, 7.212, 8.931], [1.44, 2.896, 8.931], [4.153, 4.211, 9.06], [1.661, 8.528, 9.06], [4.87, 5.845, 9.901], [2.378, 1.529, 9.901], [4.644, 2.774, 10.382], [2.151, 7.09, 10.382], [0.615, 0.966, 12.051], [3.107, 5.283, 12.051], [0.596, 4.146, 12.185], [3.088, 8.463, 12.185], [3.182, 2.593, 12.251], [0.69, 6.909, 12.251], [1.884, 3.318, 14.341], [4.376, 7.635, 14.341], [4.455, 1.914, 14.32], [1.963, 6.23, 14.32], [4.356, 4.801, 14.362], [1.864, 0.485, 14.362], [0.653, 8.365, 16.5], [3.146, 4.049, 16.5], [3.148, 1.195, 16.471], [0.656, 5.511, 16.471], [0.65, 2.615, 16.505], [3.142, 6.932, 16.505], [0.656, 1.177, 18.645], [3.148, 5.493, 18.645], [3.134, 8.384, 18.636], [0.642, 4.068, 18.636], [0.651, 6.928, 18.643], [3.143, 2.612, 18.643], [1.892, 3.321, 20.788], [4.384, 7.638, 20.788], [1.902, 0.458, 20.795], [4.394, 4.774, 20.795], [1.892, 6.226, 20.796], [4.384, 1.909, 20.796], [0.655, 8.365, 22.943], [3.148, 4.049, 22.943], [3.141, 1.166, 22.953], [0.649, 5.482, 22.953], [0.653, 2.617, 22.94], [3.146, 6.934, 22.94], [0.672, 1.191, 25.077], [3.164, 5.508, 25.077], [3.145, 8.349, 25.11], [0.653, 4.032, 25.11], [0.654, 6.931, 25.096], [3.146, 2.615, 25.096]]}}], "notes_on_the_results": {"notes": ["the search could add or remove atoms at the chemical potentials given, as if from a reservoir, and the interface energy includes what that gained; had the two crystals been their only source, with pure elements left over, the same cells would give 1.11 J/m², or less if those elements reacted in turn"]}, "run_times": ["structure search with the learned potential PET-MAD (158 atoms): 658 s on 16 vCPUs (AMD EPYC).", "r²SCAN relaxation in our DFT code (158 atoms): 361 s on 16 vCPUs (AMD EPYC).", "r²SCAN single point in our DFT code (158 atoms): 2,228 s on 16 vCPUs (AMD EPYC)."]}